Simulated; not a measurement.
{"formula": "YPd3Al9", "space_group": "R32", "property": "relaxed structure and formation energy", "method": {"name": "r²SCAN", "program": "dft", "known_error": "On alloys and other crystals with few anions or none in our tests, it missed measured formation enthalpies by 0.05 eV per atom and volumes by 1.5% on average. Its competing phases and elements may have used any of our builds. Put on one zero, their energies agreed within 0.13 meV per atom in nine of ten, but about one magnetic run in fifty ended in another state."}, "notes": ["A learned potential took the relaxation's first steps, and DFT finished it. No distortion of lower symmetry was looked for, except any that an order of spins or orbitals brings, so the crystal may be unstable against one.", "The hull is built from a list of measured and predicted phases of these elements, in the same method. Most of those were relaxed by a learned potential and then loosely by DFT, which in a few left the potential's cell as it was.", "In our tests the cohesive energies of 22 transition metals missed by 0.4 eV per atom on average, and a compound carries its elements' errors in proportion.", "The states at the Fermi level are averaged over about 0.1 eV.", "A label such as Al1 counts that element's sites, in the structure's order.", "The formation energy is relative to hcp Y (ferromagnetic in r²SCAN, unlike the real metal; the moments lower that metal by about 40 meV per Y atom), fcc Pd (ferromagnetic in r²SCAN, unlike the real metal; the moments lower that metal by about 10 meV per Pd atom) and fcc Al.", "Our list of phases has no other structure of this formula, so none was compared."], "values": {"formation_energy_eV_per_atom": -0.661, "energy_above_hull_meV_per_atom": 0, "cohesive_energy_eV_per_atom": 4.41, "band_gap_eV": 0.0, "states_at_fermi_level_per_eV_per_atom": 0.16, "unenhanced_sommerfeld_coefficient_mJ_per_K2_per_mol_of_atoms": 0.37, "density_g_per_cm3": 4.75, "volume_Å3_per_atom": 17.52, "magnetic_order": "none", "dimensions_of_bonding": 3, "is_polar": false, "nearest_neighbours_Å": {"Pd–Al": 2.41, "Y–Al": 3.09}, "neighbours": {"Y": "11 Al at 3.09 to 3.30 Å and 6 Pd at 3.37 Å", "Pd": "8 Al at 2.41 to 2.73 Å and 2 Y at 3.37 Å", "Al1 and Al2": "3 Pd at 2.65 to 2.66 Å, 7 Al at 2.83 to 2.91 Å and 1 Y at 3.30 Å", "Al3": "3 Pd at 2.73 Å and 7 Al (4 at 2.84 and 3 at 2.87 Å)", "Al4": "2 Pd at 2.41 Å (179° apart) and 6 Al (4 at 2.86 and 2 at 2.87 Å)", "Al5": "2 Pd at 2.52 Å, 6 Al (2 at 2.64 and 4 at 2.82 Å) and 2 Y at 3.09 Å", "Al6": "3 Pd (1 at 2.52 and 2 at 2.54 Å), 5 Al at 2.82 to 2.91 Å and 2 Y at 3.11 and 3.12 Å"}, "lowest_mixture_of_other_formulas": [{"formula": "Y4Pd9Al24", "space_group": "P-1", "share_of_atoms": 0.712, "formation_energy_eV_per_atom": -0.752, "structure_is_by_analogy": true}, {"formula": "Pd8Al21", "space_group": "I4_1/a", "share_of_atoms": 0.209, "formation_energy_eV_per_atom": -0.556, "structure_is_from": "the Materials Project"}, {"formula": "Al", "share_of_atoms": 0.079}], "energy_above_that_mixture_meV_per_atom": -10}, "structure": {"cell": {"a": 7.471, "c": 28.271}, "sites": [["Y", "6c", 0, 0, 0.1669], ["Pd", "18f", -0.0001, 0.6586, 0.4185], ["Al", "6c", 0, 0, 0.0501], ["Al", "6c", 0, 0, 0.2837], ["Al", "6c", 0, 0, 0.384], ["Al", "9d", 0.6667, 0, 0], ["Al", "9e", 0.7956, 0, 0.5], ["Al", "18f", 0, 0.3272, 0.5651]], "relaxed_in": "r²SCAN", "before_relaxation": {"source": "a guess, made by putting other elements into another crystal's structure, and relaxing or resizing it with learned potentials", "space_group": "R32", "cell": {"a": 7.48, "c": 28.186}, "sites": [["Y", "6c", 0, 0, 0.1668], ["Pd", "18f", 0.0001, 0.658, 0.4188], ["Al", "6c", 0, 0, 0.0497], ["Al", "6c", 0, 0, 0.2841], ["Al", "6c", 0, 0, 0.3843], ["Al", "9d", 0.6661, 0, 0], ["Al", "9e", 0.7958, 0, 0.5], ["Al", "18f", 0.0002, 0.3266, 0.5659]]}}, "notes_on_the_results": {"notes": ["The relaxed crystal is itself among the listed phases, one built by analogy with a form of GdNi₃Al₉.", "No lower state came from starting with parallel spins."]}, "run_times": {"relaxation_and_ground_state": ["The learned potential PET-MAD, first guess at the structure, which DFT may not use (26 atoms): 17 s on 4 vCPUs (AMD EPYC).", "r²SCAN single point (26 atoms, 25 k-points, spin-polarised): 26 s on 4 vCPUs (AMD EPYC).", "r²SCAN single point, 4 runs (26 atoms): from 7 s (108 k-points, light settings) to 20 s (108 k-points, spin-polarised, light settings) on 16 vCPUs (AMD EPYC), summing to 63 s.", "r²SCAN relaxation, 2 runs (26 atoms): 16 s (108 k-points, 5 steps) and 26 s (196 k-points, 3 steps) on 16 vCPUs (AMD EPYC).", "r²SCAN single point with band energies (26 atoms, 108 k-points, bands at 90 k-points): 28 s on 16 vCPUs (AMD EPYC).", "Together these used 38 vCPU-minutes."]}}